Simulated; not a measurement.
{"formula": "SrIr2O6", "space_group": "P-31m", "property": "Raman spectrum", "method": {"name": "harmonic modes at Γ, from force constants by displacements in r²SCAN", "program": "The DFT code, with our own scripts for the modes and their symmetries", "known_error": "In our tests on 11 magnets with a gap, ten of them with a U, half of 62 measured Raman lines were met within 1.2%, and nine in ten within 3.8%."}, "notes": ["Only a few kinds of bond are examined in naming a mode's motion, so it may also stretch others.", "The magnetic order has less symmetry than the atoms, and the modes are averaged over its domains, so any splitting that it causes is left out.", "Scattering by magnons is left out.", "The values leave out spin–orbit coupling.", "The remaining notes are on the crystal's structure and ground state.", "The ground state's two gaps alone don't show whether spin–orbit coupling has inverted the bands.", "With spin–orbit coupling a gap in r²SCAN is usually too narrow, unless the bands are inverted, so it needn't be nearer the real one than the gap without.", "The magnetic orders were compared without spin–orbit coupling, which is strong on Ir, and can change which is lowest.", "r²SCAN can choose the wrong magnetic order, or give one to a crystal that really has none."], "caution": "The crystal's structure or ground state is in some doubt; see the notes after the results.", "structure": {"cell": {"a": 5.247, "c": 5.304}, "sites": [["Sr", "1a", 0, 0, 0], ["Ir", "2d", "1/3", "2/3", 0.5], ["O", "6k", 0.3707, 0, 0.3025]], "relaxed_in": "r²SCAN", "starting_structure": "a calculated one, made by putting other elements into a structure from the Materials Project or the Crystallography Open Database and relaxing it with the learned potential PET-OMat"}, "values": {"lines_allowed_by_symmetry": 6, "strongest_line_cm-1": null, "strongest_line_percent_of_area": null, "strongest_line_efficiency_1e-9_per_cm_per_sr": null, "total_efficiency_1e-9_per_cm_per_sr": null, "lines": [{"frequency_cm-1": 239, "symmetry": "Eg", "kinetic_energy_and_motion": "Ir 54%, O 46%"}, {"frequency_cm-1": 273, "symmetry": "Eg", "kinetic_energy_and_motion": "O 58%, Ir 42%"}, {"frequency_cm-1": 339, "symmetry": "A1g", "kinetic_energy_and_motion": "O 100%"}, {"frequency_cm-1": 491, "symmetry": "Eg", "kinetic_energy_and_motion": "O 100%; stretches Ir–O"}, {"frequency_cm-1": 594, "symmetry": "Eg", "kinetic_energy_and_motion": "O 96%; stretches Ir–O"}, {"frequency_cm-1": 671, "symmetry": "A1g", "kinetic_energy_and_motion": "O 100%; stretches Ir–O"}], "optical_modes_by_where_symmetry_allows_them": {"Raman": "2A1g + 4Eg", "infrared": "3A2u + 4Eu", "neither Raman nor infrared": "A1u + 2A2g"}}, "ground_state": {"method": "r²SCAN", "program": "dft", "energy_above_hull_meV_per_atom": 13, "magnetic_order": "antiferromagnetic", "kind_of_order_is_decided_in_this_method": false}, "notes_on_the_results": {"notes": ["The lines' areas aren't calculated. The DFT code gives a magnet's only in a GGA, and in PBEsol without a U this one has no gap, or almost none.", "A separate calculation of its harmonic spectrum, by frozen waves, found no imaginary mode at its own wavevectors.", "The remaining notes are on the crystal's structure and ground state.", "The magnetic order is undecided, since the states that were compared may fill their orbitals differently.", "In its magnetic order, a distortion strains the crystal by up to 1.7% and shifts atoms by up to 0.04 Å, which is averaged out in the structure that is given.", "Without a U, the gap in r²SCAN of a compound with moments on an open d shell can be several times too narrow.", "By the formula's charges, its Ir has four 5d electrons, and in an octahedron spin–orbit coupling usually leaves such an ion with no moment (J = 0). So the real crystal may well have no moments on Ir, and no order of them. In our tests K₂OsBr₆ and Ba₂YIrO₆ kept their moments even with the coupling, though both are really non-magnetic (Warzanowski et al., doi:10.1103/PhysRevB.108.125120, 2023; and Hammerath et al., arXiv:1707.06027, 2017)."]}, "run_times": {"this_property": ["r²SCAN finite-difference Γ-point phonons with their ground state (18 atoms, 150 k-points, spin-polarised): 5.3 min on 16 vCPUs (AMD EPYC).", "PBEsol single point (18 atoms, 36 k-points, spin-polarised): 11 s on 4 vCPUs (AMD EPYC).", "Together these used 85 vCPU-minutes."]}}